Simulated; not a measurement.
{"title": "A matched pair for the selective deposition of Mo: MoO₂(acac)₂, with Hacac as the inhibitor, on Mo(110) and on Si₃N₄", "precursor": "MoO₂(acac)₂ [bis(acetylacetonato)dioxomolybdenum]", "inhibitor": "Hacac [acetylacetone (enol)]", "co-reactant": "H₂ [hydrogen]", "series": ["Selective deposition: each precursor, after Hacac [acetylacetone (enol)], on two surfaces. The first is bare Mo(110), and the second is amorphous Si₃N₄ with 4.3 NH₂ and 4.3 NH per nm²", "Selective deposition: MoO₂(acac)₂ [bis(acetylacetonato)dioxomolybdenum], after each inhibitor, on two surfaces. The first is bare Mo(110), and the second is amorphous Si₃N₄ with 4.3 NH₂ and 4.3 NH per nm²"], "method": "Plane-wave PAW DFT, on periodic slabs. Learned potentials quenched any glass and proposed the poses and paths, and r²SCAN+rVV10 refined the lowest, so it gives the structures, bond lengths and charges. The other functionals' energies are single points on those structures, with hybrids only where the slab has a gap. A lower pose or path may exist, and only a few sorts of first reaction were searched. On a layer those were up to three sorts at what is left of the surface, and one attack on the inhibitor.", "known_errors": "Such calculations failed our test of whether they predict a measured selectivity. A kinetic rule, which we fixed beforehand, turned their energies into a call of growth on one surface, on the other, or with no selectivity. It was right for 22 of 50 published cases (44%), where always saying “no selectivity” is right for 25. Of the 25 selective cases it got 6 and had 3 backwards, and it called 9 of the other 25 selective. Where all the functionals agreed it was right for 19 of 38. On 24 further cases it got 11, as does that same guess. This tests the slabs, the energies and that rule together, and says nothing of any one energy's accuracy. The simpler comparisons of rates that are given here weren't tested themselves, and neither they nor the methods' agreement should be read as a forecast of whether or where a film grows. Each surface is one small, ideal patch, which is taken to stay as it is. A rate is that of the most reactive site that was found, however scarce, so a face with few such sites can seem as reactive as one with many. Steps, grain boundaries, dirt, later reactions, the precursor's decomposition in the gas and the growth of nuclei are left out, so a ratio of first steps' rates isn't a film's selectivity. This method's transition states missed our check against measurements: r²SCAN+rVV10 put 18 of 19, mostly of small molecules on silicon and metals, lower against the gas than experiments do, and was off by 0.38 eV on average (76% of their mean size, or 3.7 decades in a rate at 250 °C), and rev-vdW-DF2 by 0.30 eV (59%). A second check judged r²SCAN+rVV10's mean errors by pass marks that we fixed beforehand. Its measurements are mostly of small molecules, and its desorptions mostly of weakly bound ones, near 200 K. The 55 free-energy barriers to desorption from metals were 22% off, mostly too high, which passes, but is no better than guessing one value for all (rev-vdW-DF2 was 30% off, mostly too low, and misses). Without Au and Ag r²SCAN+rVV10's error is 32%, which would miss. The 31 on bare oxides and graphite were 18% off, which passes (rev-vdW-DF2 was 29% off, and misses). The 20 prefactors of desorption were 1.5 decades off, mostly too high, which only just passes, but is no better than guessing one value for all. The 16 free-energy barriers to a first reaction on metals were 26% off, mostly too low, which misses (rev-vdW-DF2 was 26% off, mostly too low, and misses). The 14 free-energy barriers to a layer's decomposition on metals were 51% off, mostly too high, which misses, and is no better than guessing one value for all (rev-vdW-DF2 was 50% off, and misses). The worst was four times too high, in a perfect layer that left its fragments no free site, and 3 more layers gave no value. The 10 chances that a precursor reacts at a collision were 4.2 decades off, too high in 8, which misses, and is no better than guessing one value for all (rev-vdW-DF2 was 4.0 decades off, too high in 8, and misses). About half of those references are our estimates from the dose that saturates a face, whereas the calculation is for its best site. The 12 chances that H₂ or CH₄ reacts at a collision with a metal were 1.6 decades off, too high in 12, which passes (rev-vdW-DF2 was 1.0 decades off, too high in 10, and passes). The 43 full layers' densities were 27% off, which misses. On metals the outcome was right for 42 of 43 molecules that react on heating, and 18 of 27 that leave whole, which misses. Another 5 of its slowest cases hadn't ended. No rate was checked for a precursor of Mo, Ru or Hf, on a native oxide, or for any precursor on a layer. The Si₃N₄ slab isn't in its lowest form. The values here count from the slab as it was prepared, unless they say otherwise.", "definitions": "Energies are electronic ones, in eV, with no zero-point term. A binding energy, a top and a reaction energy count from the surface and the molecule apart, and are negative where they lie lower. A reaction's top is its highest saddle, or what stands in for one, and its products may lie higher still. Its barrier is that top above the whole molecule's bound state, as it's given. No barrier was searched between that state and the gas or a path's start, so the desorption barrier is taken as the binding's size. A reaction's values are those of the site where its path was followed, and its product may lie lower at another. A table of the fastest reaction's rates takes each method's own fastest at each temperature. But on a layer each reaction's way in from the gas was followed too, and gives the top where it's the harder step. A layer's loss counts from the intact layer, with any co-reactant apart. It's that of one of the better-held molecules, so a weaker one may go sooner, and the last ones later. A method that has no value for it is given r²SCAN+rVV10's in the fates. Those and the uptakes are a freshly dosed layer's, before any co-reactant. A star marks what is bound to the surface, and ·H a molecule or ligand that has taken up a hydrogen.", "rates": {"about": "Rates are by transition-state theory, from each named method's energies on r²SCAN+rVV10's structures, with a value for each temperature. The spread is the range of the methods' logarithms. rev-vdW-DF2 and optB88-vdW are close kin, so their agreement shows little. Gases are ideal, with their translation, rigid rotation, symmetry number and spin. Calculated vibrations are r²SCAN+rVV10's harmonic ones, of the whole molecule and of the surface's light atoms that it engages. A small imaginary one counts as real, and any under 50 cm⁻¹ is raised to that. Estimated vibrations come from a rule of ours, which turns a gas's rigid motions into soft vibrations and is fitted to calculated ones, so their prefactors are only typical ones. On 919 calculated states, most of them outside that fit, it misses the free energy's thermal part by 12% on average (about 13-fold in a rate at 280 °C), and by far more with bulky ligands, so it's shifted to match a like calculated state where there is one. For a bulky precursor that is bonded or reacting on an insulator's layer, that shift instead comes from fits of ours to how tightly its structure is held, made on about 4,000 calculated states. With each face left out in turn, they miss those states' thermal part by 5% on average (about threefold in a rate at 250 °C). They're less sure in the most crowded states, and at a top that is no saddle. On a conductor's layer the same fits are used, and are less sure, since they were made on insulators. They're corrected there by half of their mean miss on the clean face, for that precursor or else for others. Every site is taken to cover 0.2 nm², to match the calculated one, to ignore its neighbours and to trap each molecule that strikes it while it's empty. Desorption follows from that by detailed balance. “At once” marks a constant over kT/h, about 10¹³ s⁻¹, where this theory fails and no spread is given. A reaction's rate is how fast an unreacted site is converted for good, if that were its only reaction. A product can fall back until its by-product leaves, or until a further step uses it up, which is assumed to take a second. Only the time that a site spends unreacted is counted, so a rate can exceed that step's. A layer's group that leaves as a molecule counts as lost only once it's in the gas. An H atom that splits off an arriving molecule on a metal is assumed not to return. The rate includes the wait for a molecule, so it can't exceed the collisions, and methods that all reach that limit may still differ on the barrier. Tunnelling, other conformers and a weakly bound molecule's free gliding are left out, so the spread isn't the whole error. These are single steps on an ideal face, and not rates of growth.", "celsius": [150, 250, 350], "pressures_Pa": {"precursor": 10, "inhibitor": 100, "co-reactant": 100}}, "surfaces": {"Mo(110)": {"is": "bare Mo(110)", "work_function_eV": {"r²SCAN+rVV10": 4.75}}, "Si₃N₄": {"is": "amorphous Si₃N₄ with 4.3 NH₂ and 4.3 NH per nm²", "note": "This is one patch of 1.2 nm² of one glass, whose sites differ from each other and from other patches'. Its top has tetrahedra that share an edge, which may be unusually reactive.", "slab's_band_edges_from_the_vacuum_eV": {"r²SCAN+rVV10": {"highest_filled": -4.53, "lowest_empty": -0.76}, "HSE06-D3(BJ)": {"highest_filled": -5.15, "lowest_empty": -0.75}}}}, "precursor_on_the_clean_surfaces": {"Mo(110)": {"cell": "1.54 nm², 88 atoms before the gas, 3×3 k-points and 540 eV", "doubts": ["Some of these results are doubtful; see the notes after them."], "whole_molecule": {"held_by": "3 bonds between its Mo and the face's Mo, 7 bonds between its O and the face's Mo and 4 bonds between its C and the face's Mo", "shortest_distances_Å": {"its Mo to the face's Mo": 2.65, "its O to the face's Mo": 2.0, "its C to the face's Mo": 2.25}, "its_most_stretched_bond": "Mo–O, by 22%", "bader_charge_of_the_bound_molecule_e": -2.66, "binding_energy_eV": {"r²SCAN+rVV10": -6.31, "rev-vdW-DF2": -5.73, "optB88-vdW": -5.69, "spread": "0.62 eV (10%)"}, "vibrations": "calculated", "desorption": {"log10_prefactor_per_second_at_250_C": 22.5, "log10_rate_constant_per_second": {"r²SCAN+rVV10": [-52.9, -38.5, -28.7], "rev-vdW-DF2": [-46.1, -32.9, -24.1], "optB88-vdW": [-45.5, -32.5, -23.7], "spread": [7.4, 6.0, 5.0]}}}, "fastest_reaction_by_r²SCAN+rVV10_at_250_C": {"equation": "MoO₂(acac)₂ → C₁₀H₁₃MoO₆* + H*, by C–H scission", "doubts": ["Some of these results are doubtful; see the notes after them."], "sort": "scission of one of its C–H bonds", "lengths_at_its_top_Å": {"C–H, parting": 1.47}, "bader_charge_of_the_gas's_atoms_at_its_end_e": -3.12, "reaction_energy_eV": {"r²SCAN+rVV10": -7.45, "rev-vdW-DF2": -6.67, "optB88-vdW": -6.62, "spread": "0.83 eV (11%)"}, "vibrations": "calculated", "notes_on_the_results": {"doubts": ["Its reaction energy is that of a lower form of the product, to which no way was calculated."]}}, "other_reactions": [{"equation": "MoO₂(acac)₂ → MoO(acac)₂* + O*", "doubts": ["Some of these results are doubtful; see the notes after them."], "r²SCAN+rVV10": {"reaction_energy_eV": -7.48}, "notes_on_the_results": {"doubts": ["Another proposed path, which might be lower, came to nothing in DFT.", "Its top has no imaginary vibration among the atoms that were moved, so it's very flat, or needs more of the face to move.", "One of its bonds parts where no saddle was located, so its saddle is that of another stage.", "In its product's settled form a further bond (Mo–O) is 33% longer than in the gas, and so has all but parted.", "Its reaction energy is that of a lower form of the product, to which no way was calculated."]}}], "notes_on_the_results": {"doubts": ["The bound molecule has a bond far longer than in the gas (Mo–O, by 22%), so it's only loosely called whole.", "One of its paths starts from a minimum at about -6.7 eV in r²SCAN+rVV10, which lies below the bound molecule but wasn't counted as whole. A molecule that settles there is held more firmly, and may face higher barriers, than is given."]}}, "Si₃N₄": {"doubts": ["Some of these results are doubtful; see the notes after them."], "whole_molecule": {"held_by": "1 hydrogen bond between its O and the face's H", "shortest_distances_Å": {"its O to the face's H": 2.16}, "bader_charge_of_the_bound_molecule_e": -0.04, "binding_energy_eV": {"r²SCAN+rVV10": -1.21, "rev-vdW-DF2": -1.01, "optB88-vdW": -1.36, "HSE06-D3(BJ)": -1.36, "spread": "0.35 eV (29%)"}, "vibrations": "calculated", "desorption": {"log10_prefactor_per_second_at_250_C": 19.5, "log10_rate_constant_per_second": {"r²SCAN+rVV10": [6.3, 8.9], "rev-vdW-DF2": [8.6, 10.7, 12.1], "optB88-vdW": [4.5, 7.4, 9.3], "HSE06-D3(BJ)": [4.5, 7.4, 9.3]}}}, "fastest_reaction_by_r²SCAN+rVV10_at_250_C": {"equation": "N–H* + MoO₂(acac)₂ → N–MoO₂(acac)* + Hacac", "doubts": ["Some of these results are doubtful; see the notes after them."], "sort": "exchange of its acac with the face's N–H", "lengths_at_its_top_Å": {"N–H, parting": 1.5, "H–O, forming": 1.1, "Mo–N, forming": 2.06}, "reaction_energy_with_the_by_product_in_the_gas_eV": {"r²SCAN+rVV10": -0.03, "rev-vdW-DF2": -0.05, "optB88-vdW": -0.16, "HSE06-D3(BJ)": -0.38, "ωB97M-V": -0.02, "spread": "0.36 eV"}, "the_same_with_the_product_settled_to_a_lower_form_which_the_rates_do_not_use_eV": {"r²SCAN+rVV10": -0.21, "rev-vdW-DF2": -0.21, "optB88-vdW": -0.33, "HSE06-D3(BJ)": -0.59, "ωB97M-V": -0.25, "spread": "0.38 eV (181%)"}, "desorption_barrier_of_the_by_product_eV": {"r²SCAN+rVV10": 0.81, "optB88-vdW": 0.84, "HSE06-D3(BJ)": 0.69, "ωB97M-V": 0.86}, "vibrations": "calculated", "log10_prefactor_per_second_at_250_C": 12.6, "notes_on_the_results": {"doubts": ["Another proposed path, which might be lower, came to nothing in DFT."]}}, "other_reactions": [{"equation": "N–H* + MoO₂(acac)₂ → N–MoO(OH)(acac)₂*", "doubts": ["Some of these results are doubtful; see the notes after them."], "r²SCAN+rVV10": {"reaction_energy_eV": -0.7}, "notes_on_the_results": {"doubts": ["At 250 °C its product mostly falls back.", "Its reaction energy is that of a lower form of the product, to which no way was calculated."]}}], "notes_on_the_results": {"doubts": ["D3's coefficients for Mo switch near these structures, by a step of about 0.13 eV for each such atom, so HSE06-D3(BJ)'s values are less sure."]}}}, "inhibitor_on_the_clean_surfaces": {"Mo(110)": {"cell": "1.12 nm², 64 atoms before the gas, 3×3 k-points and 540 eV", "whole_molecule": {"held_by": "2 bonds between its O and the face's Mo and 6 bonds between its C and the face's Mo", "shortest_distances_Å": {"its O to the face's Mo": 2.04, "its C to the face's Mo": 2.22}, "its_most_stretched_bond": "C–O, by 10%", "bader_charge_of_the_bound_molecule_e": -1.25, "binding_energy_eV": {"r²SCAN+rVV10": -2.92, "rev-vdW-DF2": -2.55, "optB88-vdW": -2.43, "spread": "0.49 eV (17%)"}, "vibrations": "calculated", "desorption": {"log10_prefactor_per_second_at_250_C": 20.3, "log10_rate_constant_per_second": {"r²SCAN+rVV10": [-14.8, -8.1, -3.6], "rev-vdW-DF2": [-10.4, -4.5, -0.5], "optB88-vdW": [-9.0, -3.3, 0.4], "spread": [5.8, 4.8, 4.0]}}}, "fastest_reaction_by_r²SCAN+rVV10_at_250_C": {"equation": "Hacac → C₅H₇O₂* + H*, by C–H scission", "doubts": ["Some of these results are doubtful; see the notes after them."], "sort": "scission of one of its C–H bonds", "lengths_at_its_top_Å": {"C–H, parting": 1.49}, "bader_charge_of_the_gas's_atoms_at_its_end_e": -1.76, "vibrations": "calculated", "log10_prefactor_per_second_at_250_C": 13.2, "notes_on_the_results": {"doubts": ["Its reaction energy is that of a lower form of the product, to which no way was calculated."]}}, "other_reactions": [{"equation": "Hacac → acac* + H*, by O–H scission"}]}, "Si₃N₄": {"cell": "1.16 nm², 105 atoms before the gas, 1×1 k-points and 540 eV", "whole_molecule": {"held_by": "2 hydrogen bonds between its O and the face's H", "shortest_distances_Å": {"its O to the face's H": 2.11}, "bader_charge_of_the_bound_molecule_e": 0.0, "binding_energy_eV": {"r²SCAN+rVV10": -0.72, "rev-vdW-DF2": -0.67, "optB88-vdW": -0.85, "HSE06-D3(BJ)": -0.76, "ωB97M-V": -0.76, "spread": "0.18 eV (25%)"}, "vibrations": "calculated", "desorption": {"log10_prefactor_per_second_at_250_C": 17.4, "log10_rate_constant_per_second": {"r²SCAN+rVV10": [11.6, 12.5], "rev-vdW-DF2": [10.8], "optB88-vdW": [8.6, 10.3, 11.4], "HSE06-D3(BJ)": [9.7, 11.2, 12.2], "ωB97M-V": [9.6, 11.1, 12.1]}}}, "fastest_reaction_by_r²SCAN+rVV10_at_250_C": {"equation": "NH₂* + Hacac → acac* + NH₃ (one of its paths)", "doubts": ["Its top is the highest structure on the lowest way through all that DFT's search calculated, and may be no true saddle.", "Some of these results are doubtful; see the notes after them."], "sort": "condensation of its O–H with the face's N–H group", "lengths_at_its_top_Å": {"O–H, parting": 1.83, "H–N, forming": 1.02, "Si–O, forming": 1.73}, "reaction_energy_with_the_by_product_in_the_gas_eV": {"r²SCAN+rVV10": -0.43, "rev-vdW-DF2": -0.37, "optB88-vdW": -0.56, "HSE06-D3(BJ)": -0.5, "ωB97M-V": -0.58, "spread": "0.21 eV (49%)"}, "vibrations": "calculated", "log10_prefactor_per_second_at_250_C": 11.9, "notes_on_the_results": {"doubts": ["An approximate top stands in for its transition state, so its rate is rough."]}}, "other_reactions": [{"equation": "Hacac → acac* + H*, by O–H scission, opening one of the face's Si–N bonds", "notes_on_the_results": {"doubts": ["At 250 °C its product mostly falls back."]}}, {"equation": "NH₂* + Hacac → acac* + NH₃ (one of its paths)", "r²SCAN+rVV10": {"reaction_energy_with_the_by_product_in_the_gas_eV": -0.04, "the_same_with_the_product_settled_to_a_lower_form_which_the_rates_do_not_use_eV": -0.2}}]}}, "inhibitor_layers": {"Mo(110)": {"form": "a layer of C₅H₇O₂ from Hacac, held by C–Mo and O–Mo bonds (Hacac → C₅H₇O₂* + ½ H₂)", "height_Å": 4.3, "bonds_to_the_face": {"C–Mo": {"for_each_molecule": 4.0, "mean_Å": 2.37}, "O–Mo": {"for_each_molecule": 4.6, "mean_Å": 2.19}}, "share_of_the_face_hidden_from_above": 0.97, "widest_opening_from_above_Å": 0.9, "widest_opening_with_one_missing_Å": 2.8, "energy_of_adding_the_first_eV": {"r²SCAN+rVV10": -3.29, "rev-vdW-DF2": -3.01, "optB88-vdW": -2.99, "spread": "0.30 eV (9%)"}, "loss_by_H₂": {"equation": "C₅H₇O₂* + H₂ → Hacac + H*", "doubts": ["Some of these results are doubtful; see the notes after them."], "reaction_energy_with_the_by_product_in_the_gas_eV": {"r²SCAN+rVV10": 1.3, "rev-vdW-DF2": 1.06, "optB88-vdW": 1.21, "spread": "0.24 eV (18%)"}, "vibrations": "calculated", "log10_rate_per_molecule_per_second": {"r²SCAN+rVV10": [-5.8, -3.1, -1.9], "rev-vdW-DF2": [-5.5, -3.8, -2.6], "optB88-vdW": [-6.2, -4.4, -3.1], "spread": [0.7, 1.3, 1.2]}, "notes_on_the_results": {"doubts": ["The layer is crowded, in that its weakest molecule gains 2.1 eV less than a lone one in r²SCAN+rVV10. Any one molecule's loss can relieve that, so a fast loss may only thin the layer."]}}}, "Si₃N₄": {"form": "a layer of C₅H₇O₂ from Hacac, held by O–Si bonds, in place of some of the face's NH₂ (Hacac + NH₂* → C₅H₇O₂* + NH₃)", "molecules_in_the_cell": 4, "molecules_per_nm2": 3.4, "height_Å": 4.0, "bonds_to_the_face": {"O–Si": {"for_each_molecule": 1.0, "mean_Å": 1.68}}, "hydrogen_bonds": {"the face's N–H to its O": {"for_each_molecule": 1.0, "mean_Å": 2.02}}, "share_of_the_face_hidden_from_above": 0.93, "widest_opening_from_above_Å": 1.2, "widest_opening_with_one_missing_Å": 3.9, "face's_protons_left_in_the_cell": {"N–H": 7}, "energy_of_adding_the_first_eV": {"r²SCAN+rVV10": -0.43, "rev-vdW-DF2": -0.37, "optB88-vdW": -0.56, "HSE06-D3(BJ)": -0.5, "ωB97M-V": -0.58, "spread": "0.21 eV (49%)"}, "notes_on_the_results": {"doubts": ["By r²SCAN+rVV10 this form wouldn't be taken up in 100 s at 100 Pa and then stay for a second, between 100 and 300 °C, so the layer may not form."]}}}, "precursor_on_a_full_layer": {"Mo(110)": {"cell": "1.54 nm², with 158 atoms in the slab and its layer, 2×2 k-points and a cutoff of 540 eV", "not_searched": ["No attack on the inhibitor was searched, since none of the usual sorts suits it and this precursor."], "whole_molecule": {"held_by": "no bond or hydrogen bond, going by distances", "shortest_distances_Å": {"its O to an inhibitor's H": 2.33}, "height_of_its_Mo_above_the_undisturbed_layer's_highest_heavy_atom_Å": 2.8, "bader_charge_of_the_bound_molecule_e": -0.16, "binding_energy_eV": {"r²SCAN+rVV10": -0.89, "rev-vdW-DF2": -0.77, "optB88-vdW": -1.09, "spread": "0.32 eV (36%)"}, "vibrations": "estimated", "desorption": {"log10_prefactor_per_second_at_250_C": 18.6, "log10_rate_constant_per_second": {"r²SCAN+rVV10": [9.3, 11.1, 12.3], "rev-vdW-DF2": [10.7, 12.3, "at once"], "optB88-vdW": [6.9, 9.1]}}}, "other_reactions": [{"equation": "MoO₂(acac)₂ → C₁₀H₁₃MoO₆* + H*, by C–H scission", "doubts": ["Some of these results are doubtful; see the notes after them."], "notes_on_the_results": {"doubts": ["Its saddle wasn't followed down to the reactants and the products.", "Its product has a MoC₁₀H₁₃O₆ with no bond to the face or the layer. Whether that would stay wasn't calculated."]}}]}, "Si₃N₄": "It isn't given here, since this layer isn't shown to stay at any of these temperatures, by any of the methods."}, "precursor_on_a_layer_with_one_molecule_missing": {"Mo(110)": {"cell": "1.54 nm², with 144 atoms in the slab and its layer, 2×2 k-points and a cutoff of 540 eV", "doubts": ["Some of these results are doubtful; see the notes after them."], "not_searched": ["No further reaction was searched, since in the learned potential the precursor reacts freely with the face itself."], "whole_molecule": {"held_by": "bonding of its O to the face's Mo and bonding of its Mo to the face's Mo", "shortest_distances_Å": {"its O to the face's Mo": 2.03}, "height_of_its_Mo_above_the_undisturbed_layer's_highest_heavy_atom_Å": -0.7, "bader_charge_of_the_bound_molecule_e": -1.96, "binding_energy_eV": {"r²SCAN+rVV10": -2.95, "rev-vdW-DF2": -2.15, "optB88-vdW": -2.44, "spread": "0.80 eV (27%)"}, "vibrations": "estimated", "desorption": {"log10_prefactor_per_second_at_250_C": 23.3, "log10_rate_constant_per_second": {"r²SCAN+rVV10": [-11.2, -4.6, -0.1], "rev-vdW-DF2": [-1.6, 3.2, 6.4], "optB88-vdW": [-5.1, 0.4, 4.0], "spread": [9.6, 7.8, 6.5]}}}, "fastest_reaction_by_r²SCAN+rVV10_at_250_C": {"equation": "MoO₂(acac)₂ → C₁₀H₁₃MoO₆* + H*, by C–H scission", "doubts": ["Some of these results are doubtful; see the notes after them."], "sort": "scission of one of its C–H bonds", "lengths_at_its_top_Å": {"C–H, parting": 1.54}, "reaction_energy_eV": {"r²SCAN+rVV10": -3.04, "rev-vdW-DF2": -2.15, "optB88-vdW": -2.4, "spread": "0.89 eV (29%)"}, "vibrations": "estimated", "log10_prefactor_per_second_at_250_C": 12.7, "notes_on_the_results": {"doubts": ["By r²SCAN+rVV10 at 250 °C its H could return within a second, so its rate holds only if that H is carried off.", "The search moved inhibitors by up to 1.8 Å across the face, and the energies include that. No barrier to those moves was calculated, so the layer may block more than this shows."]}}, "notes_on_the_results": {"doubts": ["The search moved inhibitors by up to 1.8 Å across the face, and the energies include that. No barrier to those moves was calculated, so the layer may block more than this shows."]}}, "Si₃N₄": "It isn't given here, since this layer isn't shown to stay at any of these temperatures, by any of the methods."}, "comparison": {"about": "These are calculated steps on ideal slabs, and no forecast of whether or where a film grows, even where the methods agree. A rule that we built on such steps called 22 of 50 published cases of selective deposition rightly (44%), where always saying “no selectivity” gets 25. What follows comes from the same states as the rates above. The precursor's uptake is how often an empty site gains it for at least a second. Where the bound molecule stays that long, every collision is assumed to count, less any that a calculated saddle before that state turns back. Otherwise it's the collisions times the chance of its likeliest reaction that leaves its central atom there. It has a range where a product can fall back or carry that atom off, or where the whole molecule, if it ignored its neighbours, would fill most sites but leaves within a second, as the further step that uses that state up takes a second or no time. Where r²SCAN+rVV10 has a by-product leave within that second, its calculated exit is the further step, and gives no range. By our own criterion the inhibitor stays where a lone molecule takes the layer's form within 100 s at 100 Pa, and then can't return to the gas within a second. A form that loses an H to a metal, or an acidic one to a bare metallic nitride's N or a metal's adsorbed O (whose hop to the metal is assumed), stays instead unless it's over 0.2 eV uphill in free energy, with that H adsorbed or gone as H₂ at 0.1 Pa, and always where we lack the H's energy. The layer is then taken to be complete, unless heat removes one of its molecules, or takes one over the top of a scission on a metal (other than a β hydrogen's), within a second, which may only thin it, and the precursor then has no rate. Nor has it where a form that wouldn't last crosses such a top, or loses one of two fragments other than H, sooner than it returns to the gas. Otherwise, where no form stays the surface is taken to be clean, though a few molecules may still break there, and where only another form does, whose layer wasn't calculated, the precursor has no rate. A layer is full by our own cut-off on what a further molecule gains, and a missing molecule's site is as it was before the inhibitor came. Further bonds, cross-links and reactions of a molecule's leftover ligands are left out, and only a few sorts of loss were searched. A form that has given off a by-product is assumed not to return, though on a hydroxylated oxide it might, by taking a neighbouring OH's proton.", "the_inhibitor's_fate": {"Mo(110)": {"note": "These leave out its decomposition, which has no calculated rate.", "r²SCAN+rVV10": ["stays unless it decomposes", "stays unless it decomposes", "stays unless it decomposes"], "rev-vdW-DF2": ["stays unless it decomposes", "stays unless it decomposes", "stays unless it decomposes"], "optB88-vdW": ["stays unless it decomposes", "stays unless it decomposes", "stays unless it decomposes"]}, "Si₃N₄": {"r²SCAN+rVV10": ["reacts too slowly to stay", "reacts too slowly to stay", "reacts too slowly to stay"], "rev-vdW-DF2": ["reacts too slowly to stay", "reacts too slowly to stay", "reacts too slowly to stay"], "optB88-vdW": ["reacts too slowly to stay", "reacts too slowly to stay", "reacts too slowly to stay"], "HSE06-D3(BJ)": ["reacts too slowly to stay", "reacts too slowly to stay", "reacts too slowly to stay"], "ωB97M-V": ["reacts too slowly to stay", "reacts too slowly to stay", "reacts too slowly to stay"]}}, "log10_of_the_precursor's_uptake_on_Mo(110)_over_that_on_Si₃N₄": {"without the inhibitor": {"r²SCAN+rVV10": [1.2, 2.2, 3.0], "rev-vdW-DF2": [3.0, 3.8, 4.2], "optB88-vdW": [0.1, 0.8, 1.7], "spread": [2.9, 3.0, 2.5]}}, "at_250_C": {"the inhibitor": "By r²SCAN+rVV10, on Mo(110) the inhibitor stays unless it decomposes, and on Si₃N₄ it reacts too slowly to stay. On Mo(110) the layer's form comes from scission of its O–H bond, but a lone molecule mostly reacts by scission of one of its C–H bonds, from which no way to that form was calculated. On Mo(110) no rate is given for the layer's loss by heat. On Si₃N₄ the inhibitor would react in about 10^4.3 s, so a longer dose or a slightly lower barrier would leave some of it. On Si₃N₄ the inhibitor's own barrier is rough, as its top is no saddle. The film's own surface is like Mo(110), so in this model further doses of the inhibitor would fare on the film as they do there.", "without the inhibitor": "By r²SCAN+rVV10, on Mo(110) the precursor binds by 6.3 eV and stays, and is assumed to be taken up at every collision, which is an upper limit, as any barrier on its way in is left out. On Mo(110) its bound state already has a bond far longer than in the gas, and so is partly reacted. On Si₃N₄ the precursor is taken up by reacting (N–H* + MoO₂(acac)₂ → N–MoO₂(acac)* + Hacac), at about 10^2 s⁻¹. On Si₃N₄ that reaction may have an easier way than the one that is given, so the rate may be too low. Its calculated uptake is at least tenfold faster on Mo(110) by r²SCAN+rVV10 and rev-vdW-DF2, but within tenfold on the two by optB88-vdW. It's over 1 s⁻¹ on both by all 3 methods."}}, "run_times": {"about": "Measured hours of all the calculations that this pair draws on, most of which other records share. A card is a GPU.", "programs": ["dft", "dft", "PET-MAD-S 1.6.0", "dft-python", "simple-dftd3 1.7"], "r²SCAN+rVV10": {"core_hours": 2044.68}, "rev-vdW-DF2": {"core_hours": 233.87}, "optB88-vdW": {"core_hours": 230.44}, "HSE06-D3(BJ)": {"core_hours": 39.89, "card_hours": 0.1}, "ωB97M-V": {"core_hours": 243.92, "card_hours": 0.19}, "searches, and other runs": {"core_hours": 787.63, "card_hours": 0.36}}}